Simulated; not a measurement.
{"formula": "C3H9AlO9", "space_group": "R-3", "property": "lattice thermal conductivity", "of": {"temperature_K": 300}, "method": {"name": "the phonons' Boltzmann equation with three-phonon, four-phonon and isotope scattering, and wave-like tunnelling between branches, on forces from r²SCAN+rVV10", "program": "The DFT code, phono3py 4.13 and FourPhonon 1.3, with our own scripts for the force constants", "known_error": "In our tests near 300 K, some in PBEsol, crystals that were too anharmonic for this method or had imaginary modes came out at 0.3 to 4 times the measured value."}, "notes": ["An element's sites are numbered in the order in which the structure lists them.", "Wavevectors q are in the reciprocal axes of the conventional cell.", "The remaining notes are on the crystal's structure and ground state.", "In a crystal of molecules, the gap in r²SCAN+rVV10 was typically 35 to 45% narrower than by G₀W₀ in our tests."], "caution": "Some of these results are doubtful; see the notes after them.", "structure": {"cell": {"a": 9.498, "c": 16.7}, "sites": [["Al", "6c", 0, 0, 0.228], ["H", "18f", 0.013, 0.2636, 0.276], ["H", "18f", 0.0255, 0.2657, 0.1144], ["H", "18f", 0.0888, 0.8801, 0.6609], ["C", "18f", 0.0648, 0.5409, 0.7837], ["O", "18f", 0.0071, 0.8441, 0.7051], ["O", "18f", 0.0151, 0.8446, 0.1637], ["O", "18f", 0.0348, 0.444, 0.2593]], "relaxed_in": "r²SCAN+rVV10", "starting_structure": "a measured one from the Crystallography Open Database"}, "values": {"conductivity_W_per_m_K": null}, "ground_state": {"method": "r²SCAN+rVV10", "program": "dft", "energy_above_hull_meV_per_atom": 66, "magnetic_order": "none"}, "notes_on_the_results": {"notes": ["The conductivity isn't settled, since the calculation gives its phonons a mean width of 35.0% of their frequencies, counting none as over 100%, which is too wide for the method, whose limit is 8%. That width may be the method's error, since the crystal has stiff bonds, with phonons up to 3221 cm⁻¹, and where such bonds swing, as in a molecular ion, this method can overstate four-phonon scattering. Without four-phonon scattering, whose calculated rates are unsure once they are so high, the mean width would be 3.9%. The fitted force constants give no imaginary phonon.", "Much of the heat would pass by tunnelling between modes, which this method overestimates in a crystal of weakly bound layers, chains or molecules. The solution itself came to 1.36 W/(m K), as a mean over directions. That and the figures below may be far off, and count as no values. In our tests, crystals that were too anharmonic mostly came out at 0.4 to 0.9 times their measured conductivities, but CuI at 4 times. The force constants were fitted to the forces in 48 randomly displaced supercells, with Born charges found by perturbation theory with r²SCAN.", "By direction, the solution came to 1.40 W/(m K) in the plane of a and b, and 1.27 along c. The lowest isn't settled, since much of it is tunnelling between modes, which this method overestimates across weakly bound layers or chains. The middle principal value, 1.40, may be too high, since 81% of it is tunnelling between modes, which this method overestimates across weakly bound chains or molecules.", "The heat capacity is 1.91 MJ/(m³ K). In displacements as large as classical thermal motion's, the cubic forces are 16% of the harmonic ones. The strongest bonds set that figure, which says little of a loosely held atom. Over all the modes, most of which carry little heat, the phonons' widths are on average 35.0% of their frequencies, and would be 3.9% without four-phonon scattering. Four-phonon collisions make 60% of the scattering of those that carry the heat.", "Half of the heat is carried by phonons below 35 cm⁻¹, and nine tenths below 343, in a spectrum that reaches 3221 and whose widest gap runs from 1717 to 2994. Half is carried by free paths of over 5.7 nm, in modes that hold 0.55% of the heat capacity. Half is carried by phonons that are faster than 2.6 km/s, and half by those that live longer than 2.2 ps. These medians follow whichever modes still carry the heat, so more scattering can raise them.", "By frequency, in steps of 50 cm⁻¹ from zero, the shares of the heat are 69, 10, 3, 1, 1, 5, 3 and 5%, with 4% above 400. By branch, counted from the lowest at each wavevector, the first 6 carry 38, 30, 4, 3, 0 and 1%, and the other 126 together 24%.", "These are the 8 modes with the largest shares of the heat on this mesh of 225 wavevectors, each with its number of equivalent wavevectors, its frequency, speed and lifetime, and their joint share: branch 2 at q = (1/5, 0, 0), ×6, 24 cm⁻¹, 3.6 km/s, 6.5 ps, 12.6%; branch 1 at q = (1/5, 0, 0), ×6, 18 cm⁻¹, 2.9 km/s, 7.1 ps, 8.6%; branch 1 at q = (2/5, −1/5, 1/3), ×6, 34 cm⁻¹, 3.2 km/s, 3.9 ps, 3.9%; branch 1 at q = (1/5, 0, 1/3), ×6, 17 cm⁻¹, 2.2 km/s, 5.8 ps, 3.5%; branch 2 at q = (1/5, 0, 1/3), ×6, 22 cm⁻¹, 2.3 km/s, 4.7 ps, 2.9%; branch 1 at q = (0, 1/5, 1/3), ×6, 21 cm⁻¹, 3.0 km/s, 2.7 ps, 2.9%; branch 2 at q = (0, 0, 1/3), ×2, 20 cm⁻¹, 3.0 km/s, 5.8 ps, 2.7%; branch 1 at q = (0, 0, 1/3), ×2, 20 cm⁻¹, 3.0 km/s, 5.8 ps, 2.7%. The modes nearest Γ also stand for the longer waves that the mesh misses, so their shares, and those of the lowest frequencies, depend on the mesh. The four-phonon rates are sampled at random, so the lifetime and share of a mode that is scattered mostly that way can be far off.", "It would be 71% higher without four-phonon scattering, the same with one isotope of each element, and 1% higher by relaxation times. Tunnelling between modes gives 76% of it, or 1.0 W/(m K), which is left out of the shares of the heat above. Our own correction for the longest sound waves, which phono3py's mesh samples poorly, gives 4% of the conductivity. In grains of 100 nm, whose walls scatter every phonon, it is 1.33 W/(m K), or 98% as much. That includes 1.0 W/(m K) of tunnelling, which was calculated again with the walls' scattering added to the modes' widths. Of the heat in those grains, tunnelling aside, half is carried below 36 cm⁻¹ and nine tenths below 352, and the lowest three branches carry 69%. Tunnelling isn't calculated again for the mean values without four-phonon scattering and with one isotope of each element, but is held at 1.0 W/(m K).", "By the fitted force constants, the lowest optical mode at Γ is 47 cm⁻¹, moving the atoms mostly along c, with 68% of its kinetic energy on O (28% on O2 and 26% on O1), 17% on Al and 12% on C; and the lowest mode of the waves that double the cell, at q = (1/2, 0, 1/2), is 30 cm⁻¹, with 67% of its kinetic energy on O (24% on O2 and 22% on O3), 17% on C and 13% on Al. Under 40 cm⁻¹ the fit can be off by tens of cm⁻¹, and can hide a weak instability. A mode can be low because its atoms are heavy, so these shares needn't show which atom is held most loosely.", "At 300 K its phonons are strongly damped. Heat then also shifts their frequencies, which is left out, and can change the value by a third or more. The widths and the four-phonon share may be too high, and the conductivity too low, since the crystal has stiff bonds, with phonons up to 3221 cm⁻¹, and where such bonds swing, as in a molecular ion, this method can overstate four-phonon scattering. Hydrogen's zero-point motion is large, and its effect on the force constants is left out. In our test, r²SCAN gave LiH 1.5 times its measured conductivity, and NaH 3 times a pressed pellet's.", "In its harmonic spectrum, by frozen waves, a mode at Γ or on the zone's boundary is too soft, beside the calculation's noise, to be sure of its frequency or that it's real."]}, "run_times": {"this_property": ["Drawing of randomly displaced supercells: 5 s on 4 vCPUs (Intel Xeon).", "r²SCAN+rVV10 single point, 52 runs: from 7 s (132 atoms, 2 k-points) to 39 s (220 atoms, 4 k-points) on 16 vCPUs, summing to 12 min.", "r²SCAN DFPT permittivity and Born charges with their ground state (44 atoms, 3×3×3 k-mesh, further k-points of its own for the field's response): 11 s on 16 vCPUs (Intel Xeon).", "phono3py and FourPhonon, phonon Boltzmann transport with three-phonon scattering and randomly sampled four-phonon processes, after a fit of force constants to given forces (44 atoms, 225 three-phonon q-points): 19 min on 16 vCPUs (Intel Xeon).", "Together these used 8.5 vCPU-hours."]}}